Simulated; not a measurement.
{"formula": "AlOCl", "space_group": "Pca2_1", "property": "effective masses", "method": {"name": "r²SCAN+rVV10 without spin–orbit coupling or phonons, as the bare bands' conductivity masses, averaged over each edge's carriers at 300 K", "program": "The DFT code and BoltzTraP2 26.3.1", "known_error": "In our tests against HSE06 with spin–orbit coupling, r²SCAN's mean masses were 8% off for the electrons of 12 semiconductors and 13% off for the holes of nine, which were mostly too light."}, "notes": ["The layers lie in the ac plane.", "A carrier's mass is the harmonic mean over directions.", "The distance to the next band is the least at one k-point, among the states within 0.1 eV of the edge.", "The remaining notes are on the crystal's structure and ground state.", "The gap in r²SCAN+rVV10 is typically 20 to 30% too narrow, by our tests."], "structure": {"cell": {"a": 5.491, "b": 8.154, "c": 4.918}, "sites": [["Al", "4a", 0.0884, 0.0986, 0], ["O", "4a", 0.1266, 0.0405, 0.3472], ["Cl", "4a", 0.006, 0.6637, 0.3947]], "relaxed_in": "r²SCAN+rVV10", "starting_structure": "a calculated one from the Materials Cloud three-dimensional crystals database, as copied in the data set Massive Atomic Diversity"}, "values": {"electron_mass_mₑ": 0.5, "electron_masses_by_direction_mₑ": {"along c": 0.44, "along a": 0.48, "along b": 0.62}, "electron_mass_within_layers_mₑ": 0.46, "electron_density_of_states_mass_mₑ": 0.5, "effective_density_of_conduction_states_at_300_K_per_cm3": 8.8e+18, "conduction_bottom_at": "Γ", "distance_to_the_next_conduction_band_eV": 2.65, "hole_mass_mₑ": 2.4, "hole_masses_by_direction_mₑ": {"along a": 1.5, "along c": 2.2, "along b": 7.0}, "hole_mass_within_layers_mₑ": 1.8, "hole_density_of_states_mass_mₑ": 3.0, "effective_density_of_valence_states_at_300_K_per_cm3": 1.3e+20, "valence_top_at": "Γ", "distance_to_the_next_valence_band_eV": 0.05}, "ground_state": {"method": "r²SCAN+rVV10", "program": "dft", "energy_above_hull_meV_per_atom": 40, "magnetic_order": "none"}, "notes_on_the_results": {"notes": ["The remaining notes are on the crystal's structure and ground state.", "Another structure of this formula, one from the Materials Project in space group Pmmn, lies 35 meV per atom below the crystal."]}, "run_times": {"this_property": ["r²SCAN+rVV10 single point with band energies, 5 runs (12 atoms, 54 k-points): from 8 s (bands at 54 k-points) to 16 s (bands at 320 k-points) on 16 vCPUs (AMD EPYC), summing to 67 s.", "r²SCAN+rVV10 single point with band energies (12 atoms, 54 k-points, bands at 29 k-points): 14 s on 4 vCPUs (AMD EPYC).", "BoltzTraP2, band interpolation and Boltzmann transport (12 atoms, 5 bands, 578 irreducible k-points): 16 s on 4 vCPUs (Intel Xeon).", "Together these used 20 vCPU-minutes."]}}